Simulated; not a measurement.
{"formula": "NbMnRuGe", "space_group": "F-43m", "property": "optical response and colour of a metal", "method": {"name": "r²SCAN", "program": "dft", "known_error": "In our tests on 21 metals, its reflectance near 633 nm missed the measured one by 4 percentage points in the median, but by 19 to 28 in copper, TiN and AuAl₂, and in an earlier test by 38 in VN."}, "notes": ["The spectrum is that of independent particles, without local fields or spin–orbit coupling. The free electrons' damping isn't calculated, but taken as 0.1 eV. The transitions between bands are smeared by 0.1 eV, and their lifetimes, which would smooth peaks and dips, are left out.", "A reflectance is a flat surface's at normal incidence, and the colour is that of its mirror reflection in daylight. They and ε are means over polarisations. The film is free-standing and has that mean ε, and the sunlight is AM1.5G. The sphere is far smaller than the wavelength, and a value for a range is a mean over photon energy. The dip is the lowest clear local minimum from 390 to 750 nm, and its place is only rough."], "caution": "Some of these results are doubtful; see the notes after them.", "values": {"unscreened_plasma_energy_of_free_electrons_eV": null, "lowest_plasmon_eV": null, "interband_onset_eV": 0.89, "reflectance_percent": {"450 nm": 54, "550 nm": 62, "633 nm": 59, "650 nm": 59}, "permittivity_at_633_nm": {"ε1": 36, "ε2": 34}, "dip_in_reflectance": {"wavelength_nm": 440, "reflectance_percent": 54}, "interband_ε2": {"0.5 eV": 0.03, "0.75 eV": 0.23, "1 eV": 2.1, "1.25 eV": 5.5, "1.5 eV": 15, "2 eV": 34, "3 eV": 35, "5 eV": 15}, "colour_CIELAB": {"L*": 82, "a*": -4, "b*": 6, "C*": 7}, "sunlight_absorbed_by_an_opaque_piece_percent": 44, "daylight_through_a_10_nm_film_percent": 9, "absorption_of_a_small_sphere_in_water_um2_per_um3": {"400 to 700 nm": 5.2, "700 to 1350 nm": 0.67}, "mean_interband_ε2_from_800_to_2500_nm": 4.4}, "structure": {"cell": {"a": 6.043}, "sites": [["Nb", "4a", 0, 0, 0], ["Mn", "4c", 0.25, 0.25, 0.25], ["Ru", "4d", 0.75, 0.75, 0.75], ["Ge", "4b", 0.5, 0.5, 0.5]], "relaxed_in": "r²SCAN", "starting_structure": "a calculated one from the Open Quantum Materials Database"}, "ground_state": {"method": "r²SCAN", "program": "dft", "energy_above_hull_meV_per_atom": 156, "magnetic_order": "none"}, "notes_on_the_results": {"notes": ["In this method it is a semimetal, whose few free carriers depend on how the Fermi level is smeared. Their plasma energy comes out about 1.1 eV, which is too rough to count as a value, and the plasmon gets none either.", "Up to 8 eV, the mean ε₂ of the transitions between bands has local peaks of 48 at 2.3 eV, 46 at 3.2 eV and 22 at 4.6 eV. It first reaches 1 at 0.89 eV.", "Between 0.5 and 5 eV, a small sphere of it in water absorbs with its most prominent peak at 4.28 eV, where its cross-section for each volume is 28 μm² per μm³ and ε is −2.6 + 16i. By 5 eV that cross-section has risen further, to 34. The sphere's plasmon needs ε₁ near −3.5 and a small ε₂."]}, "run_times": {"this_property": ["r²SCAN single point with independent-particle optics (4 atoms, 10×10×10 k-mesh, 63 bands, k·p interpolation between the k-points): 25 s on 4 vCPUs (AMD EPYC)."]}}